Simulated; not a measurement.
{"formula": "CrPd4PtP", "space_group": "P4/mmm", "property": "magnetic ground state among collinear orders", "method": {"name": "r²SCAN", "program": "dft", "known_error": "On metals of V to Ni other than oxides and halides in our tests, it told rightly whether a magnet has a net moment or is an antiferromagnet in 82 of 96, made strong magnets' net moments 14% too large on average, and gave moments to 13 of 22 that have no magnetic order. Its competing phases and elements may have used any of our builds. Put on one zero, their energies agreed within 0.13 meV per atom in nine of ten, but about one magnetic run in fifty ended in another state."}, "notes": ["The moments are spins alone, and a site's is that within a sphere whose radius is about 0.4 of its atom's shortest bond.", "The values with spin–orbit coupling rest on a further run, with no atom moved and the spins started along c. All the others leave it out.", "The polarisation is averaged over about 0.1 eV.", "Moments that are too large can reverse the polarisation's sign, as they do in iron.", "r²SCAN puts the magnetic metals Cr, Fe and Co too low in energy beside many of their compounds, so one that has been made can seem unstable, most of all where that element is among its competing phases.", "In our tests r²SCAN made most magnetic metals' net moments too large, a few by over half. A weak moment can be several times too large, and even a large one may not be real."], "caution": "Some of these results are doubtful; see the notes after them.", "values": {"magnetic_order": "ferromagnetic", "kind_of_order_is_decided_in_this_method": true, "net_moment_μB_per_formula_unit": 3.6, "magnetisation_T": 0.4, "site_moments_μB": {"Cr": 3.43, "P": -0.03}, "spin_polarisation_at_fermi_level_percent": 63, "with_spin_orbit": {"sizes_of_spin_moments_μB": {"Cr": 3.42}, "net_spin_moment_μB_per_formula_unit": 3.5}, "without_it_on_the_same_k_points": {"sizes_of_spin_moments_μB": {"Cr": 3.43}, "net_spin_moment_μB_per_formula_unit": 3.51}, "list_of_orders": [{"order": "parallel spins", "energy_meV_per_magnetic_atom": 0}, {"order": "spins opposed in all of the Cr–Cr pairs at 3.89 Å and all at 6.89 Å", "energy_meV_per_magnetic_atom": 18.5}, {"order": "spins opposed in all of the Cr–Cr pairs at 3.89 Å and half at 6.89 Å", "energy_meV_per_magnetic_atom": 23}, {"order": "spins opposed in all of the Cr–Cr pairs at 3.89 Å and none at 6.89 Å", "energy_meV_per_magnetic_atom": 28}]}, "structure": {"cell": {"a": 3.889, "c": 6.898}, "sites": [["Cr", "1a", 0, 0, 0], ["Pd", "4i", 0, 0.5, 0.2947], ["Pt", "1c", 0.5, 0.5, 0], ["P", "1d", 0.5, 0.5, 0.5]], "relaxed_in": "r²SCAN", "starting_structure": "a calculated one from the Open Quantum Materials Database"}, "ground_state": {"method": "r²SCAN", "program": "dft", "energy_above_hull_meV_per_atom": 31}, "notes_on_the_results": {"notes": ["By their coarse meshes of k-points, the list's energies can be several meV off.", "This is the lowest state found from seven collinear starts. The list's distances and energies, per Cr, are from rougher runs with fewer k-points, on the structure relaxed from parallel spins. With the two compared states relaxed and with the full k-points, the best other state lies 15.8 meV per Cr higher. The list leaves out further states, from +51 up."]}}